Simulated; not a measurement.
{"formula": "Tl2Np3S6", "space_group": "C2/m", "property": "a calculation that gave no result", "of": {"calculation": "relaxation and ground state"}, "method": {"name": "r²SCAN+rVV10", "program": "dft"}, "structure": {"left_out_as_possibly_compressed": true, "relaxed_in": null, "starting_structure": "a calculated one from the Alexandria database"}, "notes_on_the_results": {"notes": ["The electrons settled in another state when the bands were calculated."]}, "run_times": {"relaxation_and_ground_state": ["The learned potential PET-OMat, first guess at the structure, which DFT may not use (11 atoms): 7 s on 4 vCPUs (AMD EPYC).", "r²SCAN+rVV10 single point (11 atoms, 30 k-points, spin-polarised): 9.1 min on 4 vCPUs (Intel Xeon).", "r²SCAN+rVV10 single point, 19 runs (spin-polarised, light settings): from 48 s (11 atoms, 180 k-points) to 27 min (22 atoms, 90 k-points) on 16 vCPUs (Intel Xeon), summing to 1.7 h.", "r²SCAN+rVV10 single point, 2 runs (22 atoms, spin-polarised): 24 min (147 k-points) and 37 min (80 k-points) on 32 vCPUs (Intel Xeon).", "r²SCAN+rVV10 relaxation, with its SCF unconverged, 7 runs (spin-polarised): from 2.3 min (11 atoms, 135 k-points) to 10 min (22 atoms, 80 k-points) on 16 vCPUs (Intel Xeon), summing to 50 min.", "r²SCAN+rVV10 relaxation, 6 runs (spin-polarised): from 5.0 min (22 atoms, 64 k-points, 2 steps) to 30 min (11 atoms, 135 k-points, 12 steps) on 16 vCPUs, summing to 86 min.", "r²SCAN+rVV10 relaxation, 7 runs (22 atoms, spin-polarised): from 25 min (80 k-points, 2 steps) to 54 min (80 k-points, 7 steps) on 32 vCPUs (Intel Xeon), summing to 4.3 h.", "r²SCAN+rVV10 single point with band energies, 4 runs (11 atoms, 294 k-points, bands at 138 k-points, spin-polarised): 3.2 to 4.1 min each on 16 vCPUs (Intel Xeon), summing to 15 min.", "r²SCAN+rVV10 single point with band energies (11 atoms, 294 k-points, bands at 138 k-points, spin-polarised): 7.0 min on 32 vCPUs (Intel Xeon).", "Together these used 242 vCPU-hours."]}}